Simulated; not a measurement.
{"formula": "Ca2Ag2Zn", "space_group": "P4/mbm", "property": "Bader charges", "method": {"name": "r²SCAN, with Bader's analysis of the density", "program": "our DFT code", "known_error": "In our tests on over 100 crystals, our DFT code's and VASP's mean charges of an element differed by 0.01 e in the median, and by about 0.3 e at most, in perchlorates, where our DFT code's match a calculation with all the electrons."}, "notes": ["A Bader charge is not an oxidation state: in a salt it's usually smaller, and in an alloy it also counts how the atoms share the space.", "Our own script averages the atoms' charges, and gives any maximum of the density on a bond between two like atoms of a non-metal or metalloid to those atoms.", "Electrons between the atoms, as in an electride, count as an atom's unless the density has a maximum there."], "values": {"mean_charges_e": {"Ca": 1.36, "Ag": -1.11, "Zn": -0.48}, "mean_basin_volumes_Å3": {"Ca": 15.2, "Ag": 30.9, "Zn": 28.2}}, "structure": {"cell": {"a": 7.482, "c": 4.298}, "sites": [["Ca", "4g", 0.175, 0.675, 0], ["Ag", "4h", 0.3687, 0.8687, 0.5], ["Zn", "2b", 0, 0, 0.5]], "relaxed_in": "r²SCAN", "starting_structure": "a calculated one from the Alexandria database"}, "ground_state": {"method": "r²SCAN", "program": "our DFT code", "energy_above_hull_meV_per_atom": 87, "magnetic_order": "none"}, "run_times": {"this_property": ["Our DFT code, r²SCAN single point with Bader charges (10 atoms, 350 k-points): 36 s on 4 vCPUs (Intel Xeon)."]}}